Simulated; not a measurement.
{"material": "amorphous Si₆₇La₂₃B₅Mg₅ oxide", "family": "silicate glasses and oxynitrides", "design": {"base": "Si", "second": "B", "second_percent": 5, "third": "La", "third_percent": 23, "fourth": "Mg", "fourth_percent": 5, "nitrogen": 0}, "nominal_atomic_percent": {"B": 1.78, "La": 8.19, "Mg": 1.78, "O": 64.41, "Si": 23.84}, "method": "One cell of this glass, which learned potentials quenched from the melt and DFT then relaxed. One cell's values scatter about the glass's. Springs kept the hot anions from pairing. So fast a quench leaves more disorder than a real glass has, and the composition may really crystallise or unmix. VASP then calculated the cells in r²SCAN+rVV10 at one k-point, without spin. A cell counts as relaxed if no force is over 0.15 eV/Å. A learned potential proposes how the ions follow a strain or a field, and directions in which it slides are pinned. That can leave one cell's modulus a fifth too high. The moduli are Voigt's averages, an upper bound. Neighbours are counted within 1.32 times the cation's usual distance to its three nearest anions, and their means are over the cations. The mean bond length averages each kind of bond's median. The formation energy is from the elements' crystals and molecules, whose runs had their own cutoff and k-meshes, with no correction. The electrons' responses are plain r²SCAN's. The spectrum is of independent electrons on a finer mesh, with the empty bands raised by HSE06's shift. Tauc's line is fitted where α is 30,000 to 200,000 per cm, and no gap is given where it ends well below the cells' lowest transitions. The index is at 633 nm, from ε∞ in a finite field, with that spectrum's dispersion.", "check_against_measurements": {"summary": "Against measurements on dense films and bulk glasses of oxides and oxynitrides, this method's mean error, and its root-mean-square error in a change, were: density 1% low and 5% (45 cases); Young's modulus 18% low and 21% (29 cases); index 1% high and 3% (34 cases); dielectric constant κ 3% low and 37% (76 cases); Tauc gap 13% low and 23% (31 cases, and 1 with no value). Over amorphous materials of all sorts, they were 1% high and 2% for 50 bond lengths, and 1% high and 13% for 53 coordination numbers. No formation energy or thermal conductivity was compared.", "properties": {"density": {"bar": "met", "least_change_taken_as_resolved": "12%"}, "Young's modulus": {"bar": "missed, with an error in a change of 21% (23% among films), against a bar of 11% and 64% for predicting no change", "least_change_taken_as_resolved": "26%"}, "refractive index": {"bar": "missed, with an error in a change of 4.1% among films, against a bar of 3.5% and 19% for predicting no change", "least_change_taken_as_resolved": "7%"}, "dielectric constant κ": {"bar": "missed, with an error in a change of 37% (45% among films), against a bar of 15% and 90% for predicting no change", "least_change_taken_as_resolved": "57%"}, "Tauc gap": {"bar": "missed, with an error in a change of 23%, against a bar of 9% and 39% for predicting no change", "least_change_taken_as_resolved": "26%"}, "mean bond length": {"bar": "missed, with an error in a change of 2.7% among films, against a bar of 2% and 22% for predicting no change", "least_change_taken_as_resolved": "4%"}, "mean coordination number": {"bar": "missed, with an error in a change of 13% (15% among films), against a bar of 10% and 69% for predicting no change", "least_change_taken_as_resolved": "17%"}}}, "atoms_in_the_cell": {"B": 2, "La": 8, "Mg": 2, "O": 65, "Si": 24}, "density_g_per_cm3": 3.373, "youngs_modulus_gpa": 72.942, "mean_coordination": 4.583, "mean_bond_length_angstrom": 1.914, "formation_energy_ev_per_atom": -3.142, "bulk_modulus_gpa": 54.622, "shear_modulus_gpa": 28.55, "failures": [], "structure_from_the_learned_potential": {"cubic_cell_side_angstrom": 11.268, "positions_angstrom": {"B": [[8.763, 1.702, 5.768], [10.002, 11.052, 6.863]], "La": [[9.768, 4.112, 10.404], [5.191, 5.862, 8.362], [2.745, 7.506, 5.358], [9.441, 10.674, 3.697], [5.968, 5.467, 4.97], [4.737, 5.456, 0.565], [2.759, 11.162, 7.53], [0.44, 0.843, 0.78]], "Mg": [[8.002, 1.274, 8.697], [6.279, 0.766, 6.42]], "O": [[5.501, 6.454, 2.462], [9.314, 4.162, 2.841], [1.355, 4.315, 9.149], [1.114, 0.426, 9.294], [3.208, 6.156, 9.807], [6.34, 10.761, 4.814], [9.356, 6.276, 8.627], [7.014, 10.977, 7.958], [1.723, 4.174, 2.853], [4.264, 10.822, 9.027], [8.037, 6.479, 2.912], [7.525, 10.997, 2.515], [9.042, 9.986, 6.584], [5.905, 7.122, 10.468], [6.449, 8.212, 4.072], [2.363, 4.673, 0.369], [7.229, 5.465, 7.19], [0.1, 10.515, 6.774], [8.985, 7.046, 6.074], [8.218, 8.649, 8.723], [4.209, 3.641, 2.425], [9.773, 7.789, 10.758], [1.009, 4.576, 6.521], [9.828, 8.43, 3.959], [3.169, 2.926, 4.796], [4.652, 6.748, 6.438], [2.386, 10.156, 1.549], [9.807, 0.366, 8.204], [0.01, 10.284, 2.315], [4.463, 1.295, 6.422], [4.379, 0.046, 0.355], [10.93, 3.287, 4.656], [4.871, 10.251, 2.701], [1.75, 8.436, 3.486], [4.427, 8.679, 0.667], [2.131, 2.126, 1.226], [8.265, 5.04, 0.585], [9.693, 4.6, 6.625], [10.321, 6.276, 1.577], [8.582, 2.235, 4.51], [10.887, 5.941, 4.661], [6.969, 8.37, 1.327], [7.861, 1.886, 6.748], [3.567, 5.468, 4.267], [6.277, 9.883, 10.526], [6.04, 1.271, 10.047], [6.531, 3.835, 3.506], [0.771, 8.201, 0.968], [6.203, 2.895, 0.96], [0.483, 6.18, 10.596], [7.826, 2.906, 9.897], [0.063, 2.484, 7.922], [5.539, 1.432, 3.138], [10.86, 8.517, 8.527], [0.029, 3.551, 0.768], [10.306, 1.581, 2.654], [4.249, 9.32, 5.457], [0.18, 7.93, 6.034], [4.875, 3.972, 6.615], [9.832, 0.805, 5.829], [2.034, 8.921, 7.407], [5.388, 3.987, 10.064], [10.292, 1.74, 10.248], [6.668, 8.819, 6.575], [2.624, 2.687, 7.392]], "Si": [[5.809, 9.194, 5.243], [1.201, 9.187, 2.218], [3.985, 10.1, 1.351], [10.231, 7.401, 5.063], [8.934, 5.47, 1.975], [3.14, 4.071, 3.64], [1.526, 3.602, 1.34], [10.942, 4.598, 5.563], [6.741, 7.448, 2.635], [11.035, 1.196, 8.926], [6.108, 11.199, 3.178], [6.355, 2.808, 10.584], [3.877, 2.789, 6.268], [10.975, 7.161, 0.408], [1.288, 3.525, 7.734], [8.757, 5.835, 7.13], [9.543, 7.839, 9.159], [5.71, 2.915, 2.531], [1.886, 5.412, 10.24], [7.733, 9.62, 7.499], [0.448, 8.983, 7.239], [5.954, 8.491, 0.032], [9.805, 2.806, 3.554], [5.235, 11.125, 10.243]]}}, "structure_relaxed_by_dft": {"cubic_cell_side_angstrom": 11.255, "positions_angstrom": {"B": [[8.74, 1.705, 5.764], [9.984, 11.031, 6.846]], "La": [[9.745, 4.113, 10.405], [5.185, 5.883, 8.362], [2.749, 7.503, 5.334], [9.427, 10.656, 3.691], [5.961, 5.453, 4.969], [4.717, 5.473, 0.589], [2.765, 11.129, 7.535], [0.414, 0.836, 0.773]], "Mg": [[7.992, 1.288, 8.699], [6.261, 0.752, 6.447]], "O": [[5.493, 6.471, 2.467], [9.311, 4.152, 2.841], [1.357, 4.306, 9.134], [1.105, 0.439, 9.277], [3.196, 6.167, 9.792], [6.344, 10.752, 4.824], [9.359, 6.259, 8.615], [7.019, 10.963, 7.97], [1.717, 4.166, 2.844], [4.295, 10.79, 9.007], [8.031, 6.462, 2.943], [7.512, 10.997, 2.514], [9.026, 9.961, 6.564], [5.916, 7.113, 10.463], [6.453, 8.21, 4.082], [2.361, 4.662, 0.363], [7.212, 5.466, 7.187], [0.098, 10.492, 6.748], [8.972, 7.043, 6.066], [8.214, 8.631, 8.721], [4.207, 3.639, 2.414], [9.767, 7.792, 10.755], [0.997, 4.579, 6.51], [9.816, 8.419, 3.939], [3.165, 2.922, 4.785], [4.651, 6.747, 6.423], [2.391, 10.144, 1.534], [9.786, 0.356, 8.188], [0.001, 10.258, 2.285], [4.449, 1.287, 6.419], [4.404, 0.052, 0.351], [10.926, 3.259, 4.648], [4.86, 10.258, 2.712], [1.748, 8.427, 3.476], [4.447, 8.677, 0.672], [2.131, 2.108, 1.217], [8.235, 5.044, 0.596], [9.663, 4.583, 6.598], [10.305, 6.264, 1.582], [8.558, 2.237, 4.502], [10.857, 5.922, 4.633], [6.993, 8.36, 1.335], [7.838, 1.89, 6.748], [3.557, 5.47, 4.251], [6.307, 9.878, 10.521], [6.047, 1.281, 10.014], [6.541, 3.863, 3.465], [0.798, 8.168, 0.96], [6.216, 2.859, 0.956], [0.473, 6.161, 10.58], [7.809, 2.936, 9.868], [0.028, 2.494, 7.913], [5.536, 1.453, 3.17], [10.855, 8.499, 8.512], [0.028, 3.54, 0.762], [10.282, 1.566, 2.645], [4.242, 9.319, 5.446], [0.186, 7.902, 6.014], [4.85, 3.972, 6.621], [9.809, 0.802, 5.815], [2.036, 8.901, 7.389], [5.364, 4.001, 10.074], [10.246, 1.728, 10.234], [6.65, 8.803, 6.587], [2.597, 2.672, 7.372]], "Si": [[5.807, 9.185, 5.249], [1.207, 9.174, 2.199], [3.993, 10.1, 1.349], [10.215, 7.385, 5.044], [8.917, 5.461, 1.986], [3.134, 4.065, 3.628], [1.527, 3.584, 1.332], [10.922, 4.584, 5.543], [6.75, 7.446, 2.647], [11.004, 1.197, 8.912], [6.1, 11.203, 3.193], [6.345, 2.817, 10.569], [3.859, 2.781, 6.265], [10.965, 7.145, 0.414], [1.266, 3.519, 7.721], [8.748, 5.828, 7.119], [9.541, 7.824, 9.154], [5.712, 2.916, 2.519], [1.88, 5.403, 10.224], [7.727, 9.602, 7.5], [0.448, 8.959, 7.218], [5.977, 8.486, 0.04], [9.789, 2.794, 3.549], [5.259, 11.113, 10.224]]}}, "run_times": ["melt and quench on the learned potential PET-MAD-S 1.6 (with VASP's single points, to correct its pressure), 6 runs (99 to 101 atoms): 6,932 to 10,114 s each on 4 vCPUs (AMD EPYC).", "r²SCAN+rVV10 relaxation in VASP, 6 runs (99 to 101 atoms): 289 to 2,607 s each on 16 vCPUs (AMD EPYC, Intel Xeon).", "r²SCAN response to a field in VASP, 4 runs (99 to 101 atoms): 2,161 to 2,559 s each on 16 vCPUs (AMD EPYC).", "r²SCAN response to a field in VASP (again, by damped steps, as the Born charges had missed their sum rule) (101 atoms): 2,897 s on 16 vCPUs (AMD EPYC).", "r²SCAN+rVV10 force constants in VASP, 4 runs (99 to 101 atoms): 567 to 1,210 s each on 16 vCPUs (AMD EPYC, Intel Xeon).", "r²SCAN+rVV10 elastic constants in VASP, 6 runs (99 to 101 atoms): 1,304 to 2,407 s each on 16 vCPUs (AMD EPYC, Intel Xeon).", "HSE06 levels in VASP, 4 runs (99 to 101 atoms): 181 to 308 s each on 16 vCPUs (AMD EPYC, Intel Xeon).", "r²SCAN optical spectrum in VASP, 4 runs (99 to 101 atoms): 658 to 961 s each on 16 vCPUs (AMD EPYC, Intel Xeon)."]}